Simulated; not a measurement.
{"formula": "CaYGa4", "space_group": "I-4m2", "property": "relaxed structure and formation energy", "method": {"name": "r²SCAN", "program": "dft", "known_error": "On alloys and other crystals with few anions or none in our tests, it missed measured formation enthalpies by 0.05 eV per atom and volumes by 1.5% on average. Its competing phases and elements may have used any of our builds. Put on one zero, their energies agreed within 0.13 meV per atom in nine of ten, but about one magnetic run in fifty ended in another state."}, "notes": ["A learned potential took the relaxation's first steps, and DFT finished it. No distortion of lower symmetry was looked for, except any that an order of spins or orbitals brings, so the crystal may be unstable against one.", "The hull is built from a list of measured and predicted phases of these elements, in the same method. Most of those were relaxed by a learned potential and then loosely by DFT, which in a few left the potential's cell as it was.", "In our tests the cohesive energies of 22 transition metals missed by 0.4 eV per atom on average, and a compound carries its elements' errors in proportion.", "The states at the Fermi level are averaged over about 0.1 eV.", "A label such as Ga1 counts that element's sites, in the structure's order.", "The formation energy is relative to fcc Ca, hcp Y (ferromagnetic in r²SCAN, unlike the real metal; the moments lower that metal by about 40 meV per Y atom) and α-Ga.", "Our list of phases has no other structure of this formula, so none was compared."], "structure": {"cell": {"a": 4.181, "c": 14.811}, "sites": [["Ca", "2a", 0, 0, 0], ["Y", "2c", 0, 0.5, 0.25], ["Ga", "4e", 0, 0, 0.4165], ["Ga", "4f", 0, 0.5, 0.6682]], "relaxed_in": "r²SCAN", "before_relaxation": {"source": "a calculated one from the Alexandria database", "space_group": "I-4m2", "cell": {"a": 4.201, "c": 14.991}, "sites": [["Ca", "2a", 0, 0, 0], ["Y", "2c", 0, 0.5, 0.25], ["Ga", "4e", 0, 0, 0.4167], ["Ga", "4f", 0, 0.5, 0.6685]]}}, "values": {"formation_energy_eV_per_atom": -0.641, "energy_above_hull_meV_per_atom": 46, "cohesive_energy_eV_per_atom": 3.57, "band_gap_eV": 0.0, "states_at_fermi_level_per_eV_per_atom": 0.47, "unenhanced_sommerfeld_coefficient_mJ_per_K2_per_mol_of_atoms": 1.11, "density_g_per_cm3": 5.23, "volume_Å3_per_atom": 21.58, "magnetic_order": "none", "dimensions_of_bonding": 3, "is_polar": false, "nearest_neighbours_Å": {"Ga–Ga": 2.42, "Ca–Ga": 3.2, "Y–Ga": 3.2}, "neighbours": {"Ca": "12 Ga (8 at 3.20 and 4 at 3.25 Å)", "Y": "12 Ga (8 at 3.20 and 4 at 3.23 Å)", "Ga1": "3 Ga (2 at 2.44 and 1 at 2.47 Å), 4 Ca at 3.20 Å and 2 Y at 3.23 Å", "Ga2": "3 Ga (1 at 2.42 and 2 at 2.44 Å), 4 Y at 3.20 Å and 2 Ca at 3.25 Å"}, "lowest_mixture_of_other_formulas": [{"formula": "CaGa2", "space_group": "P6_3/mmc", "share_of_atoms": 0.5, "formation_energy_eV_per_atom": -0.601, "structure_is_from": "the Materials Project"}, {"formula": "YGa2", "space_group": "P6/mmm", "share_of_atoms": 0.5, "formation_energy_eV_per_atom": -0.773, "structure_is_from": "the Materials Project"}], "energy_above_that_mixture_meV_per_atom": 46}, "notes_on_the_results": {"notes": ["No lower state came from starting with parallel or opposed spins."]}, "run_times": {"relaxation_and_ground_state": ["The learned potential PET-MAD, first guess at the structure, which DFT may not use (6 atoms): 12 s on 4 vCPUs (AMD EPYC).", "r²SCAN single point, 8 runs: from 7 s (6 atoms, 243 k-points, light settings) to 24 s (12 atoms, 144 k-points, spin-polarised, light settings) on 4 vCPUs (AMD EPYC), summing to 1.7 min.", "r²SCAN single point (12 atoms, 144 k-points, spin-polarised, light settings): 10 s on 16 vCPUs (AMD EPYC).", "r²SCAN relaxation (6 atoms, 400 k-points, 5 steps): 15 s on 4 vCPUs (AMD EPYC).", "r²SCAN single point with band energies (6 atoms, 400 k-points, bands at 172 k-points): 22 s on 4 vCPUs (AMD EPYC).", "Together these used 13 vCPU-minutes."]}}